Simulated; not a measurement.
{"formula": "Nb2O5", "space_group": "C2/c", "property": "point defect", "of": {"defect": "W on Nb's site"}, "method": {"name": "HSE06 supercell at one k-point, with the atoms relaxed from where r²SCAN left them after a search in PBEsol, and corrected for its size, with r²SCAN's changes of energy in a larger supercell of 168 atoms", "program": "VASP 6.6.1, with our DFT code for the band gap and the permittivities, and pydefect 0.10.1 for the correction", "known_error": "Twenty donors' levels were 0.13 eV from measured ones on average, but the eight deeper than 0.1 eV were 0.3 off and the worst 1.2; those tests had no larger supercell and no relaxation in the hybrid."}, "notes": ["Charges from +1 to −1 were calculated, in a supercell of 70 atoms whose images lie 9.7 Å apart. There, at one mean-value k-point, away from Γ, VASP relaxed 18 defect structures with PBEsol, and then, with r²SCAN, the best at each charge that the defect held. A relaxation stops, often at its first step in the second functional, once it is predicted to gain under 4 meV more in the first or 8 meV in the second, and that gain is counted. One that runs out of steps may have up to 50 meV left. The size correction (after Kumagai and Oba) uses a static permittivity of 17 to 58 by axis.", "Where W has a partly filled d or f shell, its levels are less sure, since its starting structures and spins are r²SCAN's, and a hybrid too can misplace such a shell.", "Only the nearest neighbours are listed, so longer bonds may be left out.", "In such a compound of Nb, HSE06's gap may be too wide as well as too narrow, and the levels' depths err with it.", "The remaining notes are on the crystal's structure and ground state.", "In a wide-gap oxide of Ti, V, Nb, Ta, Mo or W, the gap in r²SCAN is typically 0 to 15% below the measured edge of absorption, by our tests."], "caution": "Some of these results are doubtful; see the notes after them.", "values": {"host_band_gap_eV": 4.1, "stable_charges": [1, 0], "further_charges_may_be_stable": true, "transition_levels": [{"charges": "+1/0", "above_valence_band_eV": 3.53, "below_conduction_band_eV": 0.57}], "capture_of_a_carrier": {"charge_before": 0, "captures": "hole", "zero_phonon_line_eV": 3.53, "relaxation_energy_eV": 0.73, "mean_phonon_energy_meV": 91, "huang_rhys_factor": 8.0, "classical_barrier_to_nonradiative_capture_eV": 2.71, "emission_peak_if_radiative_eV": 2.8, "emission_width_at_300_K_eV": 0.62}}, "structure": {"cell": {"a": 12.795, "b": 4.893, "c": 5.579, "beta": 104.56}, "sites": [["Nb", "8f", 0.1403, 0.2423, 0.251], ["O", "4e", 0, 0.1058, 0.25], ["O", "8f", 0.1099, 0.4453, 0.9733], ["O", "8f", 0.2055, 0.07, 0.6281]], "relaxed_in": "r²SCAN", "starting_structure": "a measured one from the Crystallography Open Database"}, "ground_state": {"method": "r²SCAN", "program": "our DFT code", "energy_above_hull_meV_per_atom": 0, "magnetic_order": "none"}, "notes_on_the_results": {"notes": ["VASP then relaxed the perfect cell and four of the defect's structures in HSE06, on the same lattice. The perfect cell's atoms moved by up to 0.05 Å, which gained 0.19 eV, and the defect's structures were given the same moves beforehand. The valence-band top is the perfect cell's highest level, moved by r²SCAN's step from its k-point to the true top. The gap of 4.10 eV is HSE06's by our DFT code on r²SCAN's structure, plus the 0.03 eV by which relaxing widened it at the cell's k-point.", "With r²SCAN, VASP also relaxed the states that are stable or nearly so in a larger supercell, of 168 atoms whose images lie 12.8 Å apart, and corrected them likewise. That changed their energies by +0.02 eV at +1 and −0.04 eV at 0. HSE06 wasn't run in that cell, and its energies at those charges are given the same changes.", "As the Fermi level rises through the gap, the defect's charge goes from +1 to 0. (+1/0) lies 3.53 eV above the valence-band top and 0.57 eV below the conduction-band bottom. No negative state was found to be stable in the gap (but no starting structure put a second electron into the first one's distortion).", "Counting from the valence-band top, the study from r²SCAN's energies, in HSE06's gap of 4.07 eV on r²SCAN's structure, has (+1/0) at 3.56 eV. That study's energy at a charge of 0 isn't plain r²SCAN's, whose self-interaction tends to spread a carrier. The trapped electron's energy is taken from its orbital, as calculated in the same structure without that carrier. Not all of that study's levels are settled.", "At a charge of +1, it has 6 O at 1.75 to 2.13 Å, where Nb had 6 O at 1.78 to 2.22 Å. At a charge of 0, with one unpaired electron and 61% of the atoms' spin on one W, it has 6 O at 1.75 to 2.12 Å, where Nb had 6 O at 1.78 to 2.22 Å.", "The defect's own relaxation in HSE06 gained 0.01 eV at +1 and 0.02 eV at 0. With self-interaction taken out, the study in r²SCAN traps an electron 0.51 eV from the conduction-band bottom, at a charge of 0. Methods can differ by half an eV or more on such a carrier, even on one structure.", "At a charge of 0 the defect can capture a hole from the valence-band top, which frees 3.53 eV. The atoms then move, by 1.4 amu^½ Å in mass-weighted distance, and give 0.73 eV to phonons, so the emission peaks at 2.80 eV. Of that relaxation, 0.30 eV is the correction for the cell's size, mostly for the ions' polarisation beyond it. The motion and its forces are only those within the cell. By the forces that set off that motion, the phonons' mean energy is 91 meV, and so the Huang–Rhys factor is 8.0. That makes the band 0.60 eV wide at half its height in the cold, and 0.62 eV at 300 K. The two states' parabolas cross 2.7 eV up, which is the classical barrier to capture without light. Any error in HSE06's gap passes into these energies. Stiff modes rule the phonons' mean energy, so the Huang–Rhys factor is a lower bound. In our one test, HSE06 put the emission of C in GaN 0.6 eV too low.", "These further numbers aren't settled. A state at a charge of −1 isn't counted, since a carrier is held only weakly or loosely, and a distortion that wasn't calculated might trap it. If it is counted, then by HSE06's own states, at +1, 0 and −1, (0/−1) lies 0.01 eV below the conduction-band bottom."]}, "run_times": {"this_property": ["Our DFT code, r²SCAN single point (14 atoms, 60 k-points): 4 s on 4 vCPUs (AMD EPYC).", "Our DFT code, HSE06 single point with band energies (14 atoms, 36 k-points, bands at 7 k-points): 54 s on 16 vCPUs (AMD EPYC).", "Our DFT code, r²SCAN single point with band energies (14 atoms, 120 k-points, bands at 4 k-points): 5 s on 4 vCPUs (AMD EPYC).", "Our DFT code, r²SCAN DFPT Γ-point phonons, permittivity and Born charges with their ground state (14 atoms, 60 k-points, 60-point k-mesh for the density and further k-points of its own for the field's response): 16 s on 16 vCPUs (AMD EPYC).", "pydefect, finite-size charge corrections, 30 runs: 2 to 3 s each on 4 vCPUs, summing to 68 s.", "Its runs, timed or not, include those on the perfect crystal, and the semilocal search for the defect's structures."]}}